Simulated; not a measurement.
{"material": "amorphous Sb₂₀Ge₅Se₅₈S₁₇", "family": "selector and phase-change alloys", "design": {"base": "Se", "second": "Sb", "second_percent": 20, "third": "Ge", "third_percent": 5, "fourth": "S", "fourth_percent": 17}, "nominal_atomic_percent": {"Ge": 5.0, "S": 17.0, "Sb": 20.0, "Se": 58.0}, "method": "One cell of this glass. A learned potential (a NEP) made a melt of about 100 atoms at 1400 K. The DFT code then cooled it on r²SCAN+rVV10's own forces, from 1200 to 300 K at 14 K/ps under 0.3 GPa, at Γ, with large-core PAW datasets, a cutoff of 300 eV, a smearing of 0.15 eV, steps of 7 fs and a loose convergence of the electrons. It then relaxed the atoms and the volume at 0 K, with its usual datasets. One cell's values scatter about the glass's. The load was chosen to bring six trial glasses near their measured densities when a learned potential cooled them. So fast a quench leaves more disorder than a real glass has, and the composition may really crystallise or unmix. The DFT code calculated the cells in r²SCAN+rVV10 at Γ, without spin. A cell counts as relaxed if no force is over 0.15 eV/Å. A learned potential proposes how the ions follow a strain or a field, and directions in which it slides are pinned. That can leave one cell's modulus a fifth too high. The moduli are Voigt's averages, an upper bound. Neighbours are counted within 0.4 Å of the sum of their covalent radii but not across four-membered rings, and their means are over the atoms. The mean bond length averages each kind of bond's median. The formation energy is from the elements' crystals, in the same build and at the same cutoff but on their own k-meshes, with no correction. The electrons' responses are plain r²SCAN's. ε∞ and the Born charges are by perturbation theory, on a shifted 2×2×2 mesh. The spectrum is the DFT code's, of independent electrons on a 2×2×2 mesh, with the empty bands raised by HSE06's shift. Tauc's line is fitted where α is 100,000 to 400,000 per cm. The index is at 1550 nm, from that spectrum alone. The index leaves out the defects' absorption, below the Tauc gap or under 0.25 eV in r²SCAN. From that cut up to the foot of the range of Tauc's fit, or to 0.2 eV above the cut if that is higher, ε₂ is capped by a curve of Tauc's form, (1 − cut/E)², which is scaled to meet the spectrum there, so that ε₂ falls to zero with no step. That shape is a choice. The cut, and the share of ε₂ that the cap keeps, are the whole glass's. A nearly gapless cell's index can be a fifth from the others'. In plain r²SCAN this cell's gap is 1.50 eV at Γ, but 1.41 eV on the spectrum's mesh, so a gap at Γ overstates its band gap.", "check_against_measurements": "None of these values has been checked against measurements.", "atoms_in_the_cell": {"Ge": 5, "S": 17, "Sb": 20, "Se": 58}, "density_g_per_cm3": 4.235, "youngs_modulus_gpa": null, "mean_coordination": 2.3, "mean_bond_length_angstrom": 2.452, "formation_energy_ev_per_atom": -0.094, "static_dielectric_constant": 10.54, "refractive_index": 2.623, "tauc_gap_ev": 1.749, "bulk_modulus_gpa": null, "shear_modulus_gpa": null, "electronic_dielectric_constant": 6.945, "hse06_gap_between_levels_at_gamma_ev": 1.967, "failures": [], "structure_relaxed_by_dft": {"cubic_cell_side_angstrom": 14.592, "positions_angstrom": {"Ge": [[9.51, 10.015, 8.344], [12.368, 4.644, 8.867], [13.438, 2.36, 2.693], [2.279, 13.061, 7.753], [4.048, 7.21, 1.411]], "S": [[2.759, 6.823, 5.132], [13.644, 3.818, 14.171], [11.736, 4.479, 14.079], [4.762, 10.573, 11.258], [1.855, 0.124, 12.704], [8.021, 9.287, 13.242], [9.057, 2.608, 13.357], [3.836, 9.289, 2.267], [3.525, 6.367, 6.897], [12.315, 12.309, 1.645], [2.626, 0.427, 8.857], [5.42, 0.107, 11.946], [2.211, 8.875, 5.35], [11.483, 9.851, 9.342], [11.243, 2.74, 8.546], [8.992, 6.087, 14.217], [11.666, 3.665, 2.796]], "Sb": [[7.357, 13.364, 12.545], [0.935, 0.155, 4.575], [11.253, 7.036, 6.355], [13.127, 11.938, 13.948], [10.557, 12.709, 11.128], [11.226, 9.924, 4.206], [4.386, 5.15, 11.967], [9.001, 3.767, 8.164], [12.576, 8.065, 12.557], [12.945, 2.928, 5.78], [7.71, 2.66, 4.713], [12.975, 11.501, 8.234], [3.963, 14.33, 13.941], [1.094, 6.684, 13.688], [2.044, 2.541, 12.99], [1.276, 2.459, 8.554], [7.277, 4.29, 13.764], [5.276, 0.144, 3.245], [10.066, 1.941, 1.939], [6.297, 11.346, 9.505]], "Se": [[3.251, 12.168, 11.015], [9.124, 7.335, 12.483], [12.961, 0.336, 3.875], [9.177, 8.642, 6.444], [3.994, 2.177, 0.18], [11.351, 10.266, 13.031], [2.143, 5.83, 1.3], [10.276, 9.062, 1.275], [7.205, 11.593, 2.504], [0.104, 9.14, 11.374], [8.882, 12.736, 1.324], [0.386, 3.471, 4.087], [1.737, 5.992, 10.011], [10.764, 7.572, 3.025], [0.398, 7.805, 9.442], [3.526, 2.92, 10.868], [2.75, 8.645, 13.165], [4.552, 12.813, 7.029], [1.853, 9.286, 3.242], [7.872, 9.307, 9.912], [13.587, 4.493, 10.905], [0.78, 12.487, 5.975], [13.812, 8.083, 0.235], [13.889, 5.049, 7.11], [14.25, 2.236, 10.712], [6.726, 12.895, 4.404], [1.688, 11.438, 9.397], [6.049, 1.595, 8.475], [9.245, 4.537, 5.719], [13.383, 10.936, 3.026], [7.87, 8.934, 0.752], [14.139, 1.09, 7.183], [3.569, 12.806, 3.157], [5.812, 8.384, 5.017], [8.146, 3.601, 2.211], [4.868, 7.849, 13.869], [11.453, 13.823, 13.352], [4.055, 0.93, 5.502], [9.493, 0.877, 4.265], [8.839, 0.117, 10.926], [5.329, 3.63, 7.785], [6.849, 4.962, 11.3], [5.731, 7.269, 7.026], [5.44, 5.66, 2.541], [9.279, 12.333, 7.782], [12.99, 8.922, 5.921], [3.882, 3.211, 5.755], [13.857, 1.76, 0.446], [4.969, 10.525, 7.446], [1.569, 13.632, 2.232], [4.013, 6.749, 9.983], [11.222, 12.415, 6.474], [12.678, 13.471, 9.904], [10.724, 3.554, 12.276], [7.044, 7.082, 3.511], [7.627, 14.477, 0.325], [8.184, 1.346, 7.403], [10.872, 6.463, 8.939]]}}, "notes_on_the_results": {"why_null": "Values of youngs_modulus_gpa, bulk_modulus_gpa and shear_modulus_gpa that aren't known to be sound are left out."}, "run_times": ["melt and quench on a learned NEP in LAMMPS, and an anneal on PET-MAD-S 1.6, of which only 4 hot melts are used here, 6 runs (100 atoms): 952 to 996 s each on 4 vCPUs (Intel Xeon).", "r²SCAN+rVV10 dynamics in the DFT code, for one of a quench's four stages, 16 runs (100 atoms): 246 to 432 s each on one H100.", "r²SCAN+rVV10 relaxation, 4 runs (100 atoms): 270 to 1,082 s each on 8 vCPUs (Intel Xeon).", "r²SCAN optical spectrum and HSE06 levels in the DFT code, 4 runs (100 atoms): 169 to 264 s each on 16 vCPUs (AMD EPYC, Intel Xeon).", "r²SCAN+rVV10 elastic constants in the DFT code, with the ions' moves proposed by the learned potential PET-MAD-S 1.6, 4 runs (100 atoms): 230 to 481 s each on 16 vCPUs (AMD EPYC, Intel Xeon).", "r²SCAN response to a field in the DFT code, 4 runs (100 atoms): 21 to 36 s each on one H100.", "r²SCAN+rVV10 force constants in the DFT code, along moves proposed by the learned potential PET-MAD-S 1.6, 4 runs (100 atoms): 128 to 441 s each on 16 vCPUs (AMD EPYC, Intel Xeon)."]}